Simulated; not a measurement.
{"formula": "Sr2TiO4", "space_group": "I4/mmm", "property": "the optical frequencies, with the atoms that move in each", "method": {"name": "lattice dynamics at Γ, starting from the crystal as relaxed in LAK", "program": "VASP 6.6.1", "run_in": "LAK", "as_run": ["VASP calculated the vibrations at Γ from displacements in LAK, for the relaxed crystal."], "in_general": "The harmonic frequencies at the zone centre of the primitive cell are calculated in the ground state's own method and magnetic order, for a metal or an insulator. They leave out the longitudinal shift, anharmonicity and the rest of the zone, so they can't show that a crystal is stable. Against 15 or more crystals' measurements, r²SCAN's and HSE06's highest frequency was typically 2 or 3% off, more if soft. Our DFT code gives the force constants, or VASP the forces on displaced atoms, from which our own scripts take them. The scripts impose the crystal's symmetry and the acoustic sum rule, and find the modes."}, "notes": ["VASP calculated the vibrations at Γ from displacements in LAK, for the relaxed crystal."], "values": {"lowest_optical_vibration_at_Γ_in_cm⁻¹": 122, "highest_vibration_at_Γ_without_the_longitudinal_shift_in_cm⁻¹": 559}, "structure": {"cell": {"a": 3.915, "c": 12.716}, "sites": [["Sr", "4e", 0, 0, 0.3542], ["Ti", "2a", 0, 0, 0], ["O", "4c", 0, 0.5, 0], ["O", "4e", 0, 0, 0.1576]], "relaxed_in": "LAK", "starting_structure": "a measured one from the Crystallography Open Database"}, "notes_on_the_results": {"notes": ["Optical vibrations at Γ in cm⁻¹, each with the element that has the largest share of its kinetic energy: 122 (×2, 100% Sr), 136 (×2, 77% O), 181 (×2, 72% Ti), 207 (100% Sr), 220 (38% Sr), 249 (×2, 99% O), 286 (×2, 100% O), 314 (100% O), 342 (50% O), 492 (90% O), 539 (×2, 100% O), 559 (100% O). In a polar crystal these are the transverse frequencies.", "Each element's frequency in cm⁻¹, if one of its atoms moved in every primitive cell, all in step, with the other atoms held, as a root mean square over sites and directions: Sr 140, Ti 219 and O 365. That leaves out the forces between an atom and its own copies, the nearest 3.9 Å away, so an atom that moved alone could be far faster. The root mean square of all the frequencies at Γ, with the three acoustic ones as zero, is 298 cm⁻¹."]}, "run_times": {"this_calculation": ["VASP, LAK forces in one displaced cell for Γ phonons, 16 runs (7 atoms, 147 k-points): 52 to 93 s each on 16 vCPUs, summing to 20 min."]}}